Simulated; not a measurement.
{"formula": "PbRhIO6", "space_group": "P312", "property": "effective masses", "method": {"name": "r²SCAN without spin–orbit coupling or phonons, as the bare bands' conductivity masses, averaged over each edge's carriers at 300 K", "program": "The DFT code and BoltzTraP2 26.3.1", "known_error": "We have no test on the edges of a gap that may lie between d levels, whose masses depend strongly on the functional."}, "notes": ["A carrier's mass is the harmonic mean over directions.", "The distance to the next band is the least at one k-point, among the states within 0.1 eV of the edge.", "Spin–orbit coupling on its heavy atoms can change the masses markedly.", "Coordinates of k are in the reciprocal axes of the conventional cell.", "The remaining notes are on the crystal's structure and ground state.", "In our tests on compounds of Rh, Ir, Pd, Pt or Au with oxygen or a halogen, the gap in r²SCAN was typically 30 to 50% narrower than HSE06's, which may itself be too wide.", "With spin–orbit coupling a gap in r²SCAN is usually too narrow, so it needn't be nearer the real one than the gap without."], "structure": {"cell": {"a": 5.224, "c": 5.411}, "sites": [["Pb", "1a", 0, 0, 0], ["Rh", "1d", "1/3", "2/3", 0.5], ["I", "1f", "2/3", "1/3", 0.5], ["O", "6l", 0.3778, 0.0153, 0.6987]], "relaxed_in": "r²SCAN", "starting_structure": "a calculated one from the Alexandria database"}, "values": {"electron_mass_mₑ": 0.69, "electron_masses_by_direction_mₑ": {"in the ab plane": 0.67, "along c": 0.74}, "electron_density_of_states_mass_mₑ": 1.1, "effective_density_of_conduction_states_at_300_K_per_cm3": 2.7e+19, "conduction_bottom_at": "near k = (0.66, −0.33, 0.31)", "distance_to_the_next_conduction_band_eV": 1.22, "hole_mass_mₑ": 2.9, "hole_masses_by_direction_mₑ": {"in the ab plane": 4.0, "along c": 1.9}, "hole_density_of_states_mass_mₑ": 5.3, "effective_density_of_valence_states_at_300_K_per_cm3": 3.1e+20, "valence_top_at": "near k = (0.34, 0.31, 0.14)", "distance_to_the_next_valence_band_eV": 0.15}, "ground_state": {"method": "r²SCAN", "program": "dft", "energy_above_hull_meV_per_atom": 35, "magnetic_order": "none"}, "run_times": {"this_property": ["r²SCAN single point with band energies, 3 runs (9 atoms, 81 k-points): from 6 s (bands at 2 k-points) to 18 s (bands at 82 k-points) on 4 vCPUs (Intel Xeon), summing to 37 s.", "r²SCAN single point with band energies, 3 runs (9 atoms, 81 k-points): from 7 s (bands at 214 k-points) to 13 s (bands at 320 k-points) on 16 vCPUs (Intel Xeon), summing to 32 s.", "BoltzTraP2, band interpolation and Boltzmann transport (9 atoms, 4 bands, 321 irreducible k-points): 6 s on 4 vCPUs (Intel Xeon).", "Together these used 11 vCPU-minutes."]}}